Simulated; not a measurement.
{"series": "Ir(hfac)* (hfac is hexafluoroacetylacetonate, C5HO2F6), on the clean faces of conductors", "what_changes": "the face", "about": "These values are gathered from the members' own records, and the series may have further members that aren't given here. A pair of members is compared in the methods that have both. The methods disagree on it if two put it in opposite orders, each by more than any stated margin, and it's otherwise too close to tell if one is within that margin. Signs are counted likewise. A percentage is null where the mean size is within the margin. Agreement between methods doesn't show that they're right.", "quantities": [{"quantity": "the energy of Ir(solid) + 2 H2O(g) + 5 CH4(g) + 6 HF(g) → Ir(hfac)* + 14.5 H2(g), in eV", "methods_and_checks": ["Plane-wave PAW DFT. rev-vdW-DF2 made the structures and vibrations, from starts that learned potentials proposed, and r²SCAN+rVV10, optB88-vdW and RPBE are single points on those structures. optB88-vdW is close kin to rev-vdW-DF2, so their agreement shows little, and RPBE has no dispersion, so it binds large fragments too weakly. A star marks what is adsorbed. Each fragment is alone in its cell on a clean face, where a film that grows is crowded and rough. Energies are electronic, with no zero-point energy unless they say so. Against 9 binding energies of H, O and small molecules on Ru, Rh and Ir, derived from measurements, the mean absolute error was 0.33 eV (29% of the mean size) in rev-vdW-DF2, 0.49 (43%) in r²SCAN+rVV10, 0.33 (29%) in optB88-vdW and 0.29 (25%) in RPBE. In rev-vdW-DF2, all of them were too strong. RPBE's error is mostly that of NH₃ and two alkanes, which it binds too weakly or not at all. In rev-vdW-DF2, 7 differences between them of over 0.2 eV (0.61 on average) were 25% off, and 100% had the right sign. So rev-vdW-DF2 missed our pass mark (0.2 eV and 25%, with differences under 50% off and 85% right in sign). Trends between faces are barely tested. No measured case had a halogen, a precursor or a large ligand, or was on Mo or a compound. In all 26 whole reactions that were checked against tabulated enthalpies (of metal halides, carbonyls and RuO₄), all four methods put the way from the gaseous precursor to the film too far uphill, by a mean 1.6 to 1.9 eV a molecule (47% to 57% of the mean size). Their spread doesn't show this error, and how it's shared among the steps is unknown."], "members": [{"member": "Ir(100)", "rev-vdW-DF2": 8.83, "r²SCAN+rVV10": 9.04, "optB88-vdW": 8.5, "RPBE": 12.26}, {"member": "Ir(111)", "rev-vdW-DF2": 9.93, "r²SCAN+rVV10": 10.54, "optB88-vdW": 9.5, "RPBE": 11.97}, {"member": "Ir(211)", "rev-vdW-DF2": 8.21, "r²SCAN+rVV10": 8.42, "optB88-vdW": 7.92, "RPBE": 11.24}], "agreement": {"margin": 0.05, "all methods but RPBE": {"on_each_member's_sign": {"agree": 3, "disagree": 0}, "on_each_pair's_order": {"agree": 3, "disagree": 0}}, "all methods": {"on_each_member's_sign": {"agree": 3, "disagree": 0}, "on_each_pair's_order": {"agree": 2, "disagree": 1}}, "r²SCAN+rVV10 against rev-vdW-DF2": {"on_each_member's_sign": {"agree": 3, "disagree": 0}, "on_each_pair's_order": {"agree": 3, "disagree": 0}, "mean_difference": 0.343, "mean_absolute_difference_as_percent_of_the_mean_size": 3.8, "mean_absolute_difference_in_changes_between_members_as_percent_of_their_mean_size": 23.3}, "optB88-vdW against rev-vdW-DF2": {"on_each_member's_sign": {"agree": 3, "disagree": 0}, "on_each_pair's_order": {"agree": 3, "disagree": 0}, "mean_difference": -0.35, "mean_absolute_difference_as_percent_of_the_mean_size": 3.9, "mean_absolute_difference_in_changes_between_members_as_percent_of_their_mean_size": 8.1}, "RPBE against rev-vdW-DF2": {"on_each_member's_sign": {"agree": 3, "disagree": 0}, "on_each_pair's_order": {"agree": 2, "disagree": 1}, "mean_difference": 2.83, "mean_absolute_difference_as_percent_of_the_mean_size": 31.5, "mean_absolute_difference_in_changes_between_members_as_percent_of_their_mean_size": 80.8}}}]}